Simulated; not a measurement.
{"formula": "NbOI2", "space_group": "C2", "property": "piezoelectric response", "method": {"name": "r²SCAN+rVV10, from the Berry phases and stresses of strained cells, the Born charges and the vibrations at Γ, at 0 K, with the response to a field in r²SCAN", "program": "dft", "known_error": "In our tests of r²SCAN on three crystals like wurtzite, d₃₃ was 2 to 20% from the measured one, and a soft crystal's coefficients, or those whose electrons' and atoms' parts largely cancel, can be much further off."}, "notes": ["The coefficients are the independent ones of one domain, in Voigt's notation, with x along a and y in the plane of a and b. e is for a held strain, and d for a free crystal. Both change sign in the inverted crystal.", "The values leave out spin–orbit coupling."], "caution": "The crystal's structure or ground state is in some doubt; see the notes after the results.", "values": {"largest_longitudinal_e_C_per_m2": 5.31, "largest_longitudinal_d_pC_per_N": 41.7, "largest_shear_d_pC_per_N": 39.0, "size_of_hydrostatic_d_pC_per_N": 28.6, "largest_longitudinal_g_mV_m_per_N": 100, "largest_thickness_coupling_k2_percent": 52.9, "largest_shear_thickness_coupling_k2_percent": 40.3, "largest_clamped_film_e31f_C_per_m2": 0.99, "largest_harvesting_figure_GPa": 8.2, "e_C_per_m2": {"e14": -0.02, "e16": 0.02, "e21": -0.03, "e22": 5.31, "e23": -0.1, "e25": 0.02, "e34": 0.09, "e36": -0.02}, "d_pC_per_N": {"d14": -0.9, "d16": 1.6, "d21": -9.1, "d22": 41.7, "d23": -4.0, "d25": -2.1, "d34": 4.2, "d36": -1.2}, "elastic_constants_GPa": {"C11": 28.7, "C12": 7.2, "C13": 17.9, "C22": 130, "C23": 9.8, "C33": 94.1, "C44": 19.7, "C55": 18.1, "C66": 11.1, "C15": -3.1, "C25": -0.6, "C35": -13.3, "C46": -2.4}}, "structure": {"cell": {"a": 15.341, "b": 3.898, "c": 7.527, "beta": 105.36}, "sites": [["Nb", "4c", 0.0005, 0, 0.2924], ["O", "4c", 0.0008, 0.4703, 0.2877], ["I", "4c", 0.1275, 0.9622, 0.0677], ["I", "4c", 0.1546, 0.9665, 0.5856]], "relaxed_in": "r²SCAN+rVV10", "starting_structure": "a calculated one from the Materials Project"}, "ground_state": {"method": "r²SCAN+rVV10", "program": "dft", "energy_above_hull_meV_per_atom": 0, "magnetic_order": "none"}, "notes_on_the_results": {"notes": ["The longitudinal e is largest in size along b, at +5.31 C/m². Of that, +0.01 comes from the electrons with the atoms held, and +5.30 from the atoms' shifts, to which the vibration at 463 cm⁻¹ (92% O, by kinetic energy) gives +3.46.", "A plate's most nearly longitudinal thickness vibration has a coupling k² of up to 52.9%, with the plate's normal along b. Along it, the static permittivity with the cell held is 21.9, and the stiffness against stretching is 130 GPa. A shear thickness vibration's k² is up to 40.3%, with the normal along (x, y, z) = (0.77, 0.63, 0.13). Its motion is along (x, y, z) = (0.11, 0.99, 0.01), with an e of 2.07 C/m² in size and a stiffness at zero field of 58.7 GPa. The static permittivity along that normal is 12.3.", "In a film that its substrate holds in the plane, the transverse coefficient e₃₁,f, which is the charge on its faces for a stretch in the plane, is up to 0.99 C/m² in size, with the film's normal along (x, y, z) = (−0.21, 0.39, 0.90). With that normal, e₃₁,f is +0.99 C/m² for a stretch along (x, y, z) = (0.09, 0.92, −0.38), against −0.04 for one across that. Of the +0.99, −0.05 comes from the electrons with the atoms held, and +1.04 from the atoms' shifts, to which the vibration at 463 cm⁻¹ (92% O, by kinetic energy) gives +0.73. The harvesting figure e₃₁,f²/ε is up to 8.2 GPa, with the normal along (x, y, z) = (0.93, 0.23, 0.30), where e₃₁,f is 0.74 C/m² in size and the film's relative permittivity is 7.5.", "In size, the largest longitudinal d is 41.7 pC/N, along b. The largest voltage coefficient g of a plate with electrodes on its faces, which is d over the free crystal's permittivity, both along its normal, is 100 mV m/N, along b. The largest shear coefficient of any cut is 39.0 pC/N in size, with the field along (x, y, z) = (0.57, 0.81, 0.12), and the shear in a plane that contains the field. The hydrostatic coefficient, which is the polarisation that an equal pressure on all sides gives, is 28.6 pC/N in size. For a field along the polar axis, in whichever sense gives the larger result, the least of the three principal strain coefficients is −9.3 pC/N.", "The remaining notes are on the crystal's structure and ground state.", "At its size, the gap in r²SCAN+rVV10 is typically 20 to 40% too narrow, by our tests, and can be under half the real one."]}, "run_times": {"this_property": ["r²SCAN+rVV10 finite-difference Γ-point phonons with their ground state (8 atoms, 96 k-points): 1.7 min on 16 vCPUs (AMD EPYC).", "r²SCAN DFPT permittivity and Born charges with their ground state (8 atoms, 96 k-points, further k-points of its own for the field's response): 34 s on 16 vCPUs (AMD EPYC).", "r²SCAN+rVV10 single point with Berry-phase polarisation, 9 runs (8 atoms, 405 k-points): 13 to 30 s each on 16 vCPUs (AMD EPYC), summing to 2.6 min.", "Together these used 79 vCPU-minutes."]}}